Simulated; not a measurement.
{"formula": "CsSrTaO4", "space_group": "P2_1/m", "property": "refractive index and optical absorption", "method": {"name": "r²SCAN by independent particles, moved to HSE06's gap, without excitons, local fields, phonons or spin–orbit coupling", "program": "dft", "known_error": "In our tests on 54 crystals with direct gaps over 1.2 eV, it missed the refractive index measured below the gap by 3% on average, while Abbe numbers were about a quarter too high, and absorption near the edge was often only half the measured."}, "notes": ["The onsets share the error of HSE06's gap. In our tests on 35 oxides of early transition metals to which it gave over 4 eV, HSE06's gap was always wider than the measured one, mostly an edge of absorption, by 1.0 eV on average.", "The remaining notes are on the crystal's structure and ground state.", "In a wide-gap oxide of Ti, V, Nb, Ta, Mo or W, the gap in r²SCAN is typically 0 to 15% below the measured edge of absorption, by our tests."], "structure": {"cell": {"a": 6.432, "b": 6.381, "c": 7.99, "beta": 106.35}, "sites": [["Cs", "2e", 0.2074, 0.25, 0.4324], ["Sr", "2e", 0.3017, 0.25, 0.9497], ["Ta", "2e", 0.7685, 0.25, 0.847], ["O", "2e", 0.9409, 0.25, 0.696], ["O", "2e", 0.9652, 0.25, 0.0633], ["O", "4f", 0.4213, 0.5247, 0.1719]], "relaxed_in": "r²SCAN", "starting_structure": "a calculated one from the Alexandria database"}, "values": {"refractive_index_at_long_wavelengths": 1.69, "electronic_permittivity": 2.86, "refractive_index_at_589_nm": 1.71, "refractive_index_at_589_nm_by_polarisation": {"along b": 1.69, "nearly perpendicular to the ab plane": 1.7, "at 3° from a": 1.75}, "birefringence_at_long_wavelengths": 0.058, "birefringence_at_589_nm": 0.061, "abbe_number": 46, "onset_of_direct_absorption_at_1_per_μm_eV": 6.02, "onset_above_band_gap_eV": 0.43, "onset_of_direct_absorption_at_10_per_μm_eV": 7.0, "direct_absorption_at_589_nm_per_μm": 0, "efficiency_of_an_ideal_solar_cell_0.5_μm_thick_by_direct_absorption_percent": 0.0}, "ground_state": {"method": "r²SCAN", "program": "dft", "energy_above_hull_meV_per_atom": 101, "magnetic_order": "none"}, "notes_on_the_results": {"notes": ["Every transition is moved up by 0.88 eV, which makes the least direct gap 5.61 eV, as in HSE06. The band gap in HSE06 is 5.59 eV, and without phonons nothing is absorbed between the two.", "The transition across r²SCAN's least direct gap, at Γ, is weak: its Kane energy 2|p|²/m is 0.46 eV, as a mean over polarisations. The first transition at that point whose mean Kane energy is 1 eV or more lies 1.69 eV higher.", "Direct absorption that is under 1 per μm, but can still matter in a thick piece, begins at the least direct gap of 5.61 eV.", "Some polarisation reaches 1 per μm at 5.66 eV, and at 6.50 eV all of them do, a spread of 0.84 eV. The first polarisation lies along b and the last nearly perpendicular to the bc plane, 90° apart.", "Up to 13 eV, the mean ε₂, smoothed by 0.1 eV, has peaks of 3.4 at 7.9 eV and 4.2 at 9.4 eV."]}, "run_times": {"this_property": ["HSE06 single point with band energies (14 atoms, 3×3×3 k-mesh, bands at 8 k-points): 16 s on 16 vCPUs (Intel Xeon).", "r²SCAN single point with independent-particle optics (14 atoms, 60 k-points, 30-point k-mesh for the optics, 135 bands, k·p interpolation between the k-points): 90 s on 4 vCPUs (Intel Xeon).", "r²SCAN single point with independent-particle optics (14 atoms, 60 k-points, 1 k-point for the optics, 55 empty bands): 35 s on 4 vCPUs (Intel Xeon).", "Together these used 13 vCPU-minutes."]}}